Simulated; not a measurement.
{"material": "amorphous Ba₄₀B₃₄Si₂₆ oxide", "nominal_atomic_percent": {"B": 13.99, "Ba": 16.46, "O": 58.85, "Si": 10.7}, "how_its_cells_were_made": "The learned potential PET-MAD-S 1.6 cooled 6 melts of about 100 atoms (starting temperature 4100 to 4500 K) at 110 to 120 K/ps, with its pressure corrected to DFT's, to 45% of their starting temperature, and then to 300 K in a few ps. VASP, in r²SCAN+rVV10 without spin, then relaxed each glass's atoms and volume at 0 K. Springs kept the hot anions from pairing. So fast a quench leaves more disorder than a real glass has, and the composition may really crystallise or unmix.", "cell": "Number 1 of 6. One cell's values scatter about the glass's.", "atoms_in_the_cell": {"B": 14, "Ba": 17, "O": 60, "Si": 11}, "structure": {"method": "A learned potential's quench, last relaxed in r²SCAN+rVV10 by our DFT code.", "cubic_cell_side_angstrom": 11.648, "positions_angstrom": {"B": [[9.36, 0.73, 7.07], [2.47, 10.21, 7.58], [3.83, 5.96, 2.77], [5.19, 5.75, 7.85], [11.45, 1.59, 6.67], [2.38, 7.94, 11.24], [1.89, 11.61, 1.01], [0.39, 8.92, 0.76], [5.55, 7.46, 4.06], [5.51, 4.07, 9.35], [10.19, 1.89, 4.51], [3.26, 0.89, 8.1], [11.61, 5.94, 7.9], [1.17, 9.89, 2.81]], "Ba": [[8.06, 9.92, 4.9], [4.13, 9.64, 2.53], [3.11, 3.39, 0.11], [6.54, 1.98, 6.97], [4.43, 11.25, 10.81], [11.13, 9.47, 9.49], [9.11, 7.58, 1.47], [0.54, 1.76, 9.74], [10.21, 0.31, 1.32], [5.23, 1.72, 2.63], [5.44, 6.84, 11.39], [2.62, 4.03, 7.27], [8.52, 5.78, 9.09], [1.7, 0.97, 4.34], [5.87, 8.56, 7.4], [10.9, 5.05, 5.07], [2.44, 7.72, 5.63]], "O": [[0.09, 6.55, 9.22], [8.76, 1.31, 8.22], [1.0, 8.76, 2.0], [10.81, 9.39, 0.58], [8.08, 2.88, 0.22], [6.68, 3.32, 9.59], [7.87, 7.25, 6.36], [2.83, 2.92, 2.74], [1.08, 8.46, 11.3], [1.59, 9.81, 4.06], [10.51, 5.2, 7.65], [6.64, 8.58, 1.55], [3.45, 8.63, 11.62], [5.46, 2.12, 0.04], [2.64, 11.32, 8.44], [5.27, 4.3, 7.95], [6.03, 6.39, 8.69], [9.27, 2.77, 3.93], [6.54, 6.52, 4.1], [0.15, 2.84, 0.47], [8.32, 10.44, 2.5], [7.33, 0.93, 10.31], [7.55, 4.08, 2.51], [4.39, 7.14, 3.33], [2.39, 6.64, 10.7], [7.85, 5.54, 0.22], [9.9, 4.48, 1.48], [3.46, 10.09, 6.56], [4.72, 4.54, 10.27], [3.16, 0.28, 1.37], [10.7, 2.36, 5.76], [5.94, 11.14, 1.42], [8.19, 4.85, 5.07], [4.12, 5.45, 1.6], [0.17, 5.52, 0.04], [0.92, 6.14, 6.96], [4.31, 6.31, 7.0], [8.36, 10.5, 9.06], [5.93, 11.09, 6.46], [8.02, 10.19, 11.62], [10.76, 0.89, 3.86], [8.65, 8.12, 10.09], [1.04, 11.12, 2.12], [5.57, 8.66, 4.66], [1.54, 9.31, 7.73], [1.03, 1.86, 7.04], [3.38, 1.83, 9.03], [6.66, 2.71, 4.58], [2.82, 5.51, 3.63], [1.36, 0.03, 11.44], [9.17, 7.09, 4.04], [1.5, 4.35, 9.69], [3.83, 1.0, 6.81], [1.46, 3.7, 4.84], [10.74, 0.52, 7.24], [8.64, 0.48, 6.01], [10.06, 0.4, 10.34], [6.15, 9.28, 9.95], [4.21, 11.61, 4.42], [0.67, 4.56, 2.46]], "Si": [[4.44, 11.31, 5.96], [7.17, 10.1, 1.41], [6.83, 2.35, 10.94], [11.48, 4.26, 1.07], [8.32, 4.28, 1.08], [1.99, 4.11, 3.39], [7.96, 6.51, 4.94], [8.68, 0.38, 9.58], [1.04, 5.75, 10.3], [7.86, 3.59, 4.05], [7.72, 9.43, 10.2]]}}, "density": {"method": "The volume that VASP's r²SCAN+rVV10 gave after the learned potential's quench.", "known_error": "It was 4% from the measured density (root mean square) in 45 oxide glasses and dense films.", "g_per_cm3": 3.95}, "thermal_conductivity": {"method": "Calculated by the harmonic theory of Allen and Feldman, in r²SCAN+rVV10 without spin, by our plane-wave PAW DFT code. That relaxed the cell's atoms again at its volume, to 0.003 eV/Å, and found its force constants by perturbation theory, at 500 eV and Γ. They were interpolated to 4×4×4 wavevectors, with the long-ranged forces of the Born charges. A mode's diffusivity sums its couplings to the others by the heat flux, and we gave that sum's delta function a Gaussian's standard deviation of 1.2 meV, which is four spacings of the lower half of the modes. The modes have Bose–Einstein statistics, and the structure is frozen at every temperature. Anharmonicity, the long free paths of sound waves, any electrons' heat and a film's interfaces are left out.", "known_error": "It usually reads low, and it failed its check on films. For about 55 bulk oxide glasses at room temperature, it gave a median 0.8 of the measured value, and 0.65 to 1.1 for eight in ten. About a quarter of those were measured as diffusivities, which we multiplied by our own heat capacities. For 19 oxide and nitride films the median was 0.8 too, but that range was 0.5 to 1.6, and it predicted the changes between one laboratory's films no better than assuming none. In–Zn and In–Ga–Zn oxides read 0.45 to 0.75, and no oxide of Hf or Zr could be checked. Other temperatures are nearly unchecked, and the cold values can be much lower still, as Si₃N₄'s was at 100 K.", "cautions": ["Some of these results are doubtful; see the notes after them."], "at_300_k_w_per_m_k": 0.403, "along_x_y_and_z_at_300_k_w_per_m_k": [0.398, 0.379, 0.432], "by_temperature_w_per_m_k": {"100 K": 0.285, "150 K": 0.335, "200 K": 0.366, "250 K": 0.387, "300 K": 0.403, "400 K": 0.426, "500 K": 0.441, "600 K": 0.452}, "notes_on_the_results": {"cautions": ["In this cell, some interpolated modes away from Γ are imaginary, and are left out."]}}, "dielectric_response": {"method": "Perturbation theory in r²SCAN+rVV10 by our DFT code, on a shifted 2×2×2 mesh, with the ions' part from the harmonic modes at Γ. One soft mode can dominate that part in a cell.", "known_error": "These weren't themselves checked against measurements. In 356 oxide cells both constants were a median 2% above those of a method in VASP, whose static constant erred by about 25% against measured oxides. That one was 1.6 to 1.8 times too high for five of nine films with much La or Zr, and only 0.4 to 0.6 of the four highest measured constants, those of Nb₂O₅, SrTa₂O₆, LaLuO₃ and a bismuth borate.", "electronic_dielectric_constant": 2.72, "static_dielectric_constant": 10.2, "mean_born_charges_e": {"B": 2.07, "Ba": 2.63, "O": -1.79, "Si": 3.09}}, "run_times": ["r²SCAN+rVV10 relaxation, perturbation theory with a field and Allen–Feldman sums in our DFT code (102 atoms): 516 s on 16 vCPUs (AMD EPYC)."]}